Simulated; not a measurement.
{"material": "amorphous SiO₂/largely crystalline HfO₂ with an oxide layer of 50% In and 50% La, at 10.9×10¹⁴ cations/cm²", "family": "thinner and thicker dipole layers between amorphous silica and largely crystalline hafnia", "design": {"dopant": "In", "codopant": "La", "share": 50, "cations": 12}, "added_cations_1e14_per_cm2": {"In": 5.44, "La": 5.44}, "method": "Learned potentials made this structure. NEP89 quenched the two films, and PET-MAD relaxed them, and then, with every mass set to 25 u, melted the middle of the stack at 5000 K, held it at 3200 K for 4.5 ps, cooled it to 1400 K in 9 ps and then to 100 K, and relaxed it. r²SCAN at 500 eV (PAW, Γ point, dipole correction) then relaxed it for up to 12 steps, towards 0.12 eV/Å. Atoms tagged 0 stayed where the potentials put them, and those tagged 2 moved as one body. The undoped stacks' and crystalline oxides' values were calculated beforehand in the DFT code, with the same PAW files. A threshold shift is the vacuum step of a blank, which is the same stack with a layer of HfO₂, less this stack's. The blank's layer has as many cations as this one. What HSE06 adds to the blank is taken from a blank with eight. No cell was tested for whether bonds still join the silica to the hafnia.", "check_against_measurements": "At this dose the method failed its check. With La, Al and Y, mean shifts from the blank were 0.37 V off, where predicting no shift gives 0.29, though the three came out in the measured order. From the stack with no layer, which wasn't the check's zero, they were 0.20 V off. The measured values were interpolated or scaled from other doses, and the other elements and quantities are unchecked at this one. No measured shift was compared for In. Measured with La alone, in other stacks: −55 mV for each 10¹⁴/cm² (Suarez-Segovia et al., IEEE Electron Device Letters), and −0.35 V from a cap of unknown dose (Sato et al., VLSI Symposium 2008).", "limits": "There is no silicon channel, gate metal or fixed charge, and the layer was put at the interface by hand. The potentials have no explicit long-range electrostatics. PET-MAD's energies favour large dipoles more than r²SCAN's do, so it probably exaggerates differences between layers. The slab's free faces can set its gap. The melt's height is fixed by an assumed volume for each oxide, which the added thickness mostly repeats.", "note": "This is one small glass. Its step scatters from glass to glass by 0.6 to 1.2 V, depending on the layer, so only the mean of many is a prediction. A state's shares are as the DFT code divides it among the atoms, and another division would give other shares.", "zero_of_the_shifts": "The blank only adds HfO₂ to HfO₂, which should shift nothing, yet its vacuum step lies 0.41 ± 0.05 V from that of the stack with no layer, for an unknown cause. So the zero of these shifts is unsure by about that much, and those from the blank were mostly more negative than the measured ones.", "threshold_shift_of_all_cells_V": {"mean": -0.712, "standard_error": 0.066, "cells": 126, "mean_from_the_stack_with_no_layer": -0.309}, "r2SCAN": {"vacuum_step_hafnia_less_silica_eV": -0.424, "slab_gap_eV": 3.447, "highest_filled_state_shares": {"O": 0.95, "Si": 0.0, "Hf": 0.03, "La": 0.02, "In": 0.0}, "lowest_empty_state_shares": {"O": 0.59, "Si": 0.03, "Hf": 0.04, "La": 0.09, "In": 0.26}, "threshold_shift_V": -0.588, "largest_force_left_eV_per_angstrom": 0.082, "dopants": {"In": {"effective_coordination_number": 4.8, "oxygen_bond_angstrom": 2.133, "share_of_its_oxygens_on_Si": 0.25, "share_of_its_oxygens_on_Hf": 0.58}, "La": {"effective_coordination_number": 4.82, "oxygen_bond_angstrom": 2.39, "share_of_its_oxygens_on_Si": 0.46, "share_of_its_oxygens_on_Hf": 0.38}}, "Si_O_Si_bridges": 42, "oxygens_on_one_Si": 12, "O_O_bonds": 0}, "structure_from_the_learned_potentials": {"cell_angstrom": [10.5, 10.5, 31.0], "elements": "O O Si O O O O O O Si Si O Si Si Si O O O Si O O O Si O O O Si Si O O Si O O O Si O Si O O Si O O O O O Si O Si O Si Si O O Si Si Si O O O O O Si O O O O Si Si O O O O Hf O O Hf Hf O O Hf O O O Hf O O O O O O O O O Hf O O O Hf Hf O O Hf O Hf O O Hf O Hf O Hf O O O Hf O Hf Hf O O O O O Hf Hf O Hf Hf Hf Hf O O O O O O Hf O O O O Hf O O O O La O In La O O O O O O La In La O O O O In O O La O In In In O O La", "tags": "011110111000001011111011111000010110111000100010011000110110111011010101211221211111222112112222112221111222212121111222221121121111112211222222111111111111111111111111111111", "positions_angstrom": [[4.499, 5.243, 8.242], [1.927, 2.812, 10.038], [5.618, 10.203, 14.268], [0.45, 0.438, 12.075], [2.174, 7.187, 11.049], [5.368, 9.921, 8.072], [4.033, 9.978, 14.736], [8.62, 1.905, 11.679], [8.528, 4.639, 11.186], [0.792, 3.009, 8.892], [7.914, 2.068, 6.618], [8.447, 5.785, 8.751], [2.76, 0.124, 5.878], [0.438, 2.083, 6.107], [7.851, 5.801, 10.272], [2.792, 8.955, 5.464], [5.876, 5.503, 14.07], [7.97, 7.24, 11.068], [2.266, 3.287, 14.23], [8.88, 4.747, 14.141], [1.687, 8.172, 13.477], [0.823, 3.657, 5.723], [3.546, 8.039, 10.803], [6.051, 1.046, 10.097], [9.382, 1.175, 14.032], [6.036, 2.791, 12.218], [0.15, 1.265, 15.084], [3.788, 9.513, 8.265], [1.086, 4.467, 8.173], [6.609, 2.054, 5.613], [2.963, 7.455, 6.295], [4.574, 6.992, 10.169], [4.731, 3.863, 5.988], [6.342, 0.895, 15.121], [4.812, 5.452, 9.797], [4.02, 1.155, 5.459], [3.063, 3.147, 11.135], [0.458, 5.978, 12.717], [10.386, 8.176, 11.409], [8.201, 5.135, 7.294], [9.337, 1.757, 5.865], [6.716, 5.608, 6.725], [10.466, 3.513, 12.354], [8.079, 3.522, 7.322], [2.84, 0.066, 7.497], [6.01, 0.874, 8.487], [6.354, 5.243, 10.146], [5.057, 2.26, 6.145], [9.622, 5.495, 6.524], [9.37, 3.257, 11.189], [5.468, 1.443, 11.567], [3.342, 8.028, 7.772], [1.396, 0.926, 5.417], [5.08, 5.308, 6.712], [1.048, 7.39, 12.217], [10.344, 4.702, 13.469], [7.493, 1.018, 7.808], [3.53, 3.451, 15.188], [1.002, 4.298, 14.612], [1.676, 6.366, 6.312], [3.941, 4.392, 10.636], [8.886, 8.277, 12.001], [9.903, 3.008, 9.697], [4.261, 6.503, 5.914], [3.425, 9.391, 9.864], [2.647, 3.519, 12.666], [0.707, 5.04, 6.661], [9.416, 0.665, 12.427], [0.707, 1.94, 7.689], [0.555, 10.318, 15.626], [5.08, 1.998, 7.758], [4.014, 8.57, 12.229], [9.051, 4.726, 24.044], [5.522, 2.234, 21.504], [7.681, 8.026, 20.702], [3.8, 2.139, 25.149], [7.3, 2.14, 25.151], [0.457, 10.364, 19.939], [5.549, 6.088, 25.524], [7.632, 6.444, 18.134], [5.625, 10.251, 21.838], [5.307, 7.492, 21.292], [2.14, 7.451, 21.85], [9.143, 9.227, 19.839], [0.296, 8.862, 23.768], [9.052, 3.284, 25.573], [3.799, 8.862, 23.765], [0.614, 6.294, 16.654], [9.127, 2.379, 21.601], [3.804, 6.14, 23.566], [0.394, 2.418, 19.51], [3.051, 7.201, 19.574], [7.294, 8.861, 23.766], [9.044, 9.974, 24.051], [7.298, 6.142, 23.566], [9.045, 0.84, 25.523], [0.026, 7.949, 20.641], [1.94, 8.828, 20.31], [5.547, 9.978, 24.054], [7.304, 3.612, 23.757], [2.049, 3.281, 25.567], [0.291, 1.193, 21.478], [5.55, 10.286, 18.15], [5.497, 3.576, 19.969], [8.987, 5.347, 21.797], [0.3, 6.142, 23.564], [5.552, 4.728, 24.042], [5.548, 0.843, 25.53], [0.296, 7.385, 25.154], [8.816, 4.532, 17.971], [3.798, 7.386, 25.154], [2.054, 10.225, 21.929], [9.044, 8.53, 25.578], [5.513, 4.95, 21.906], [0.423, 6.234, 21.507], [7.008, 5.209, 19.786], [7.062, 6.321, 21.498], [0.298, 2.139, 25.148], [2.047, 6.086, 25.52], [3.802, 3.61, 23.756], [2.048, 0.839, 25.521], [0.296, 0.891, 23.564], [0.448, 5.014, 19.923], [7.358, 1.203, 21.455], [7.294, 7.386, 25.155], [2.048, 2.233, 21.61], [2.066, 3.651, 20.132], [2.047, 9.973, 24.049], [5.802, 9.039, 19.944], [3.742, 6.254, 21.367], [7.35, 2.517, 19.754], [9.088, 10.294, 21.846], [3.767, 9.845, 20.015], [6.089, 7.633, 18.509], [3.806, 0.891, 23.566], [2.048, 8.529, 25.576], [3.81, 0.963, 21.364], [9.248, 10.276, 17.928], [7.295, 0.892, 23.567], [0.3, 3.611, 23.754], [5.545, 8.533, 25.583], [2.052, 4.725, 24.042], [9.048, 6.088, 25.522], [5.55, 3.286, 25.569], [7.4, 10.418, 19.857], [2.502, 1.143, 17.299], [10.049, 8.31, 16.407], [5.494, 0.266, 12.688], [0.105, 4.32, 16.961], [3.619, 9.586, 17.18], [1.549, 8.799, 18.131], [3.838, 1.706, 11.311], [8.005, 6.841, 16.248], [2.082, 4.23, 17.902], [9.084, 7.673, 18.487], [8.942, 7.805, 13.544], [6.771, 3.37, 14.15], [3.591, 2.871, 17.281], [2.5, 10.379, 12.896], [3.823, 4.794, 19.926], [3.531, 7.307, 16.313], [2.063, 4.89, 21.885], [1.55, 1.807, 14.344], [2.322, 6.5, 17.796], [5.529, 3.166, 17.863], [10.269, 2.25, 16.351], [4.06, 7.208, 14.196], [6.139, 8.644, 14.336], [0.589, 0.822, 17.996], [7.4, 6.806, 14.334], [9.08, 3.831, 19.987], [3.71, 2.294, 19.702], [8.483, 9.863, 12.036], [7.158, 1.168, 17.707]]}, "structure_after_r2SCAN": {"cell_angstrom": [10.5, 10.5, 31.0], "elements": "O O Si O O O O O O Si Si O Si Si Si O O O Si O O O Si O O O Si Si O O Si O O O Si O Si O O Si O O O O O Si O Si O Si Si O O Si Si Si O O O O O Si O O O O Si Si O O O O Hf O O Hf Hf O O Hf O O O Hf O O O O O O O O O Hf O O O Hf Hf O O Hf O Hf O O Hf O Hf O Hf O O O Hf O Hf Hf O O O O O Hf Hf O Hf Hf Hf Hf O O O O O O Hf O O O O Hf O O O O La O In La O O O O O O La In La O O O O In O O La O In In In O O La", "tags": "011110111000001011111011111000010110111000100010011000110110111011010101211221211111222112112222112221111222212121111222221121121111112211222222111111111111111111111111111111", "positions_angstrom": [[4.499, 5.243, 8.242], [1.93, 2.759, 10.0], [5.507, 10.168, 14.174], [0.363, 0.348, 11.854], [2.138, 7.125, 10.942], [5.368, 9.921, 8.072], [3.916, 9.982, 14.61], [8.552, 1.806, 11.438], [8.49, 4.6, 11.154], [0.792, 3.009, 8.892], [7.914, 2.068, 6.618], [8.447, 5.785, 8.751], [2.76, 0.124, 5.878], [0.438, 2.083, 6.107], [7.802, 5.74, 10.244], [2.792, 8.955, 5.464], [5.744, 5.504, 13.934], [7.83, 7.175, 11.025], [2.141, 3.196, 14.12], [8.797, 4.721, 14.073], [1.561, 8.12, 13.32], [0.823, 3.657, 5.723], [3.507, 7.996, 10.75], [6.032, 1.061, 10.083], [9.252, 1.047, 13.805], [6.049, 2.74, 12.252], [-0.009, 1.164, 14.874], [3.788, 9.513, 8.265], [1.086, 4.467, 8.173], [6.609, 2.054, 5.613], [2.963, 7.455, 6.295], [4.589, 6.976, 10.162], [4.731, 3.863, 5.988], [6.225, 0.862, 15.034], [4.795, 5.431, 9.792], [4.02, 1.155, 5.459], [3.039, 3.134, 11.105], [0.405, 5.873, 12.599], [10.286, 8.017, 11.231], [8.201, 5.135, 7.294], [9.337, 1.757, 5.865], [6.716, 5.608, 6.725], [10.349, 3.398, 12.324], [8.079, 3.522, 7.322], [2.84, 0.066, 7.497], [6.01, 0.874, 8.487], [6.327, 5.144, 10.098], [5.057, 2.26, 6.145], [9.622, 5.495, 6.524], [9.294, 3.199, 11.12], [5.458, 1.429, 11.562], [3.342, 8.028, 7.772], [1.396, 0.926, 5.417], [5.08, 5.308, 6.712], [0.962, 7.293, 12.076], [10.248, 4.634, 13.389], [7.493, 1.018, 7.808], [3.437, 3.289, 15.041], [0.906, 4.218, 14.532], [1.676, 6.366, 6.312], [3.902, 4.391, 10.622], [8.816, 8.214, 11.865], [9.888, 3.051, 9.641], [4.261, 6.503, 5.914], [3.395, 9.374, 9.847], [2.535, 3.54, 12.584], [0.707, 5.04, 6.661], [9.329, 0.578, 12.206], [0.707, 1.94, 7.689], [0.407, 10.225, 15.42], [5.08, 1.998, 7.758], [3.938, 8.529, 12.178], [8.87, 4.614, 23.778], [5.333, 2.124, 21.247], [7.499, 7.91, 20.449], [3.618, 2.027, 24.883], [7.118, 2.028, 24.885], [0.265, 10.283, 19.695], [5.368, 5.977, 25.258], [7.462, 6.345, 17.912], [5.436, 10.142, 21.582], [5.13, 7.381, 21.055], [1.962, 7.34, 21.588], [8.954, 9.119, 19.599], [0.114, 8.751, 23.502], [8.871, 3.172, 25.307], [3.618, 8.75, 23.499], [0.458, 6.18, 16.466], [8.943, 2.272, 21.36], [3.622, 6.028, 23.3], [0.187, 2.346, 19.261], [2.915, 7.144, 19.322], [7.113, 8.749, 23.5], [8.863, 9.863, 23.785], [7.116, 6.03, 23.3], [8.864, 0.728, 25.257], [-0.165, 7.869, 20.437], [1.743, 8.73, 20.07], [5.366, 9.866, 23.788], [7.123, 3.5, 23.491], [1.867, 3.17, 25.301], [0.103, 1.098, 21.235], [5.367, 10.14, 17.901], [5.341, 3.487, 19.731], [8.816, 5.227, 21.526], [0.119, 6.031, 23.298], [5.371, 4.616, 23.776], [5.367, 0.732, 25.264], [0.115, 7.273, 24.888], [8.618, 4.424, 17.725], [3.617, 7.274, 24.888], [1.867, 10.124, 21.671], [8.862, 8.418, 25.312], [5.327, 4.836, 21.634], [0.243, 6.136, 21.245], [6.833, 5.094, 19.545], [6.874, 6.218, 21.247], [0.117, 2.027, 24.882], [1.866, 5.974, 25.254], [3.621, 3.498, 23.49], [1.867, 0.728, 25.255], [0.114, 0.78, 23.298], [0.302, 4.961, 19.622], [7.173, 1.089, 21.206], [7.113, 7.274, 24.889], [1.866, 2.13, 21.336], [1.886, 3.555, 19.871], [1.866, 9.862, 23.783], [5.612, 8.925, 19.691], [3.566, 6.151, 21.102], [7.176, 2.414, 19.524], [8.902, 10.185, 21.591], [3.573, 9.759, 19.756], [5.902, 7.501, 18.29], [3.624, 0.78, 23.3], [1.866, 8.417, 25.31], [3.626, 0.856, 21.103], [9.05, 10.175, 17.689], [7.114, 0.78, 23.301], [0.119, 3.5, 23.488], [5.364, 8.421, 25.317], [1.87, 4.614, 23.776], [8.867, 5.976, 25.256], [5.369, 3.174, 25.303], [7.208, 10.305, 19.615], [2.294, 1.037, 17.078], [9.911, 8.185, 16.199], [5.47, 0.187, 12.59], [-0.074, 4.212, 16.758], [3.388, 9.479, 17.004], [1.316, 8.694, 17.924], [3.834, 1.718, 11.311], [7.834, 6.743, 16.042], [1.916, 4.085, 17.657], [8.919, 7.559, 18.268], [8.878, 7.792, 13.423], [6.597, 3.389, 14.247], [3.452, 2.712, 17.118], [2.389, 10.321, 12.755], [3.647, 4.706, 19.638], [3.328, 7.2, 16.138], [1.884, 4.782, 21.611], [1.398, 1.732, 14.159], [2.161, 6.322, 17.615], [5.403, 3.083, 17.608], [10.059, 2.149, 16.117], [3.927, 7.109, 14.072], [6.027, 8.616, 14.262], [0.382, 0.726, 17.759], [7.268, 6.826, 14.132], [8.902, 3.731, 19.736], [3.541, 2.198, 19.436], [8.403, 9.78, 11.815], [6.989, 1.037, 17.481]]}, "run_times": ["melt and quench of 2 cells with the learned potential PET-MAD, 64 runs (174 atoms): 2,218 to 4,965 s each on 4 vCPUs (AMD EPYC, Intel Xeon).", "r²SCAN relaxation, 128 runs (174 atoms): 149 to 1,180 s each on 16 vCPUs (AMD EPYC, Intel Xeon).", "HSE06 single point, 4 runs (174 atoms): 470 to 795 s each on 16 vCPUs (AMD EPYC, Intel Xeon)."]}